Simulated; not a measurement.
{"formula": "Na3Cd2AsO6", "space_group": "C2/m", "property": "point defect", "of": {"defect": "As vacancy"}, "method": {"name": "DD-RSH-CAM supercell at one k-point, with the atoms held where r²SCAN left them after a search in PBEsol, and corrected for its size", "program": "VASP 6.6.1, with our DFT code for the band gap and the permittivities, and pydefect 0.10.1 for the correction"}, "notes": ["Charges from +1 to −5 were calculated, in a supercell of 72 atoms whose images lie 9.6 Å apart. There, at one mean-value k-point, away from Γ, VASP relaxed 57 defect structures with PBEsol, and then, with r²SCAN, the best at each charge that the defect held. A relaxation stops, often at its first step in the second functional, once it is predicted to gain under 4 meV more in the first or 8 meV in the second, and that gain is counted. One that runs out of steps may have up to 50 meV left. The size correction (after Kumagai and Oba) uses a static permittivity of 8.1 to 16.6 by axis.", "Only the nearest neighbours are listed, so longer bonds may be left out.", "In our tests on nine oxides of Zn, Cd or main-group metals, DD-RSH-CAM's gap was always wider than the measured one, by 0.7 eV on average. So this gap may be too wide, and levels may lie nearer one edge or both than is given.", "The remaining notes are on the crystal's structure and ground state.", "The gap of an oxide of Zn, Cd, In or tetravalent Sn in r²SCAN is often half the real one."], "caution": "Some of these results are doubtful; see the notes after them.", "values": {"host_band_gap_eV": 4.57, "stable_charges": null, "transition_levels": [{"charges": "+1/0", "above_valence_band_eV": 2.14, "below_conduction_band_eV": 2.44}, {"charges": "0/-1", "above_valence_band_eV": null, "below_conduction_band_eV": null}, {"charges": "-1/-2", "above_valence_band_eV": null, "below_conduction_band_eV": null}, {"charges": "-2/-4", "above_valence_band_eV": null, "below_conduction_band_eV": null}, {"charges": "-4/-5", "above_valence_band_eV": 4.53, "below_conduction_band_eV": 0.04}]}, "structure": {"cell": {"a": 5.585, "b": 9.633, "c": 5.664, "beta": 110.02}, "sites": [["Na", "2a", 0, 0, 0], ["Na", "4g", 0, 0.3356, 0], ["Cd", "4h", 0, 0.1672, 0.5], ["As", "2d", 0, 0.5, 0.5], ["O", "4i", 0.2926, 0, 0.6979], ["O", "8j", 0.2076, 0.3612, 0.7089]], "relaxed_in": "r²SCAN", "starting_structure": "a calculated one from the Open Quantum Materials Database"}, "ground_state": {"method": "r²SCAN", "program": "our DFT code", "energy_above_hull_meV_per_atom": 96, "magnetic_order": "none"}, "notes_on_the_results": {"notes": ["VASP then ran DD-RSH-CAM on eight of the defect's structures and on the perfect cell, with the atoms held. Those are the states that were stable in r²SCAN or might become so, and the hybrid hasn't tested any other charge. The valence-band top is the perfect cell's highest level, moved by r²SCAN's step from its k-point to the true top, and the gap of 4.6 eV is DD-RSH-CAM's by our DFT code. DD-RSH-CAM's share of exact exchange falls from 100% at short range to 28% at long range, which is the inverse of the crystal's electronic permittivity, and is half way between at 0.3 Å.", "A hybrid can put a charge's structures and spins in another order than r²SCAN does, and tends to favour bonds between anions. So any other one that r²SCAN had relaxed was to be repeated too, if by r²SCAN's differences of energy it would come within 0.2 eV of being stable in DD-RSH-CAM, or within 0.8 eV where it has more such bonds than r²SCAN's choice. That added three runs, at a charge of −1 and −3, but none of them changes the stable states.", "The level (+1/0) lies 2.14 eV above the valence-band top and 2.44 eV below the conduction-band bottom. (−4/−5) lies 4.53 eV above the valence-band top and 0.04 eV below the conduction-band bottom.", "At a charge of −5, its 6 nearest O (at first 1.87 to 1.90 Å away) move about 0.6 Å outwards. At a charge of −4, with one unpaired electron and 89% of the atoms' spin on one O, its 6 nearest O (at first 1.87 to 1.90 Å away) move about 0.6 Å outwards. At a charge of −2, with one unpaired electron and 64% of the atoms' spin on one O, one O atom nearby moves 1.5 Å, and then has 1 O at 1.43 Å. At a charge of −1, one O atom nearby moves 1.7 Å, and then has 2 O at 1.48 Å. At a charge of 0, with one unpaired electron and 88% of the atoms' spin on one O, one O atom nearby moves 1.7 Å, into the empty site, and then has 2 O at 1.47 Å.", "At a charge of −2, DD-RSH-CAM leaves a force of 2.2 eV/Å, net of any in the perfect cell, on an atom, so that state might gain up to some tenths of an eV by relaxing.", "At a charge of −3 or above, the vacancy's holes can bond the anions around it in many ways. So further starting structures brought those anions together, or moved one towards the empty site. The most promising new structures, if any, were also relaxed in r²SCAN, and count where it finds them clearly lower. A still lower one isn't ruled out. That near the conduction-band bottom, and at so high a charge, (−4/−5) may not lie in the gap at all, given the error of the correction for the cell's size. At a charge of −5 the correction for the cell's size is 6.1 eV. It takes the charge as a point, and hasn't been tested here at so high a charge, so what rests on that state is less sure than usual.", "Separate calculations, on this crystal or similar ones, suggest that, at a charge of −2, −3, −4 or −5, the vacancy may have a lower structure than this search found, in which an atom of another element has left its own site for the empty one. So the values that this is estimated to change most aren't given, and others may be off by some tenths of an eV. The other values and notes are for the structures that were found, which may persist behind a barrier that wasn't calculated.", "At one or more charges, the potentials at the distant atoms, on which the correction for the supercell's size is aligned, disagree among themselves. So that correction is unusually uncertain there, and the values that it's likeliest to spoil aren't given."], "on_the_method": {"known_error": "This sort of defect wasn't checked systematically, but donors' levels deeper than 0.1 eV were 0.4 eV from measured ones on average, and anion vacancies' 0.2 eV."}}, "run_times": {"this_property": ["Our DFT code, r²SCAN DFPT permittivity and Born charges with their ground state (12 atoms, 96 k-points, further k-points of its own for the field's response): 49 s on 16 vCPUs (Intel Xeon).", "Our DFT code, RPA@r²SCAN dielectric matrix at one q-point with its ground state (12 atoms, 5 k-points, 1,285 empty bands, 150 eV screening cutoff): 19 s on 16 vCPUs (Intel Xeon).", "Our DFT code, DD-RSH-CAM single point (12 atoms, 4×4×4 k-mesh): 30 s on 16 vCPUs (Intel Xeon).", "Our DFT code, DD-RSH-CAM's screened stand-in single point with band energies (12 atoms, 4×4×4 k-mesh, bands at 2 k-points): 41 s on 16 vCPUs (Intel Xeon).", "Our DFT code, r²SCAN single point (12 atoms, 4×4×4 k-mesh): 8 s on 4 vCPUs (Intel Xeon).", "Our DFT code, HSE06 single point with band energies (12 atoms, 4×4×4 k-mesh, bands at 2 k-points): 63 s on 16 vCPUs (Intel Xeon).", "Our DFT code, r²SCAN single point with band energies (12 atoms, 135 k-points, bands at 4 k-points): 12 s on 4 vCPUs (Intel Xeon).", "Our DFT code, r²SCAN DFPT Γ-point phonons, permittivity and Born charges with their ground state (12 atoms, 96 k-points, further k-points of its own for the field's response): 64 s on 16 vCPUs (Intel Xeon).", "pydefect, finite-size charge corrections, 80 runs: 1 to 4 s each on 4 vCPUs (AMD EPYC), summing to 3.4 min.", "Its runs, timed or not, include those on the perfect crystal, and the semilocal search for the defect's structures."]}}